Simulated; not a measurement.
{"material": "amorphous SiO₂/largely crystalline HfO₂ with an oxide layer of 50% Ca and 50% Zr", "family": "dipole layers between amorphous silica and largely crystalline hafnia", "design": {"dopant": "Zr", "codopant": "Ca", "share": 50}, "added_cations_1e14_per_cm2": {"Ca": 3.63, "Zr": 3.63}, "method": "Learned potentials made this structure. NEP89 quenched the two films, and PET-MAD relaxed them, and then, with every mass set to 25 u, melted the middle of the stack at 5000 K, held it at 3200 K for 4.5 ps, cooled it to 1400 K in 9 ps and then to 100 K, and relaxed it. r²SCAN at 500 eV (PAW, Γ point, dipole correction) then relaxed it for up to 12 steps, towards 0.12 eV/Å. Atoms tagged 0 stayed where the potentials put them, and those tagged 2 moved as one body. The undoped stacks' and crystalline oxides' values were calculated beforehand in the DFT code, with the same PAW files. A threshold shift is the vacuum step of a blank, which is the same stack with a layer of HfO₂, less this stack's.", "check_against_measurements": "This method missed its check: for six elements, differences between mean shifts were 0.32 V off, where 0.25 was allowed and predicting no change gives 0.44. That supports a large change's direction, and not its size. The other quantities are unchecked. No measured shift was compared for Ca. No measured shift was compared for Zr.", "limits": "There is no silicon channel, gate metal or fixed charge, and the layer was put at the interface by hand. The potentials have no explicit long-range electrostatics. PET-MAD's energies favour large dipoles more than r²SCAN's do, so it probably exaggerates differences between layers. The slab's free faces can set its gap. The melt's height is fixed by an assumed volume for each oxide, which the added thickness mostly repeats.", "note": "This is one small glass. Its step scatters from glass to glass by 0.6 to 1.2 V, depending on the layer, so only the mean of many is a prediction. A state's shares are as the DFT code divides it among the atoms, and another division would give other shares.", "zero_of_the_shifts": "The blank only adds HfO₂ to HfO₂, which should shift nothing, yet its vacuum step lies 0.26 ± 0.05 V from that of the stack with no layer, for an unknown cause. So the zero of these shifts is unsure by about that much, and those from the blank were mostly more negative than the measured ones.", "threshold_shift_of_all_cells_V": {"mean": -0.482, "standard_error": 0.075, "cells": 127, "mean_from_the_stack_with_no_layer": -0.213}, "r2SCAN": {"vacuum_step_hafnia_less_silica_eV": -1.889, "slab_gap_eV": 3.683, "highest_filled_state_shares": {"O": 0.93, "Si": 0.04, "Hf": 0.0, "Ca": 0.02, "Zr": 0.0}, "lowest_empty_state_shares": {"O": 0.4, "Si": 0.0, "Hf": 0.59, "Ca": 0.0, "Zr": 0.01}, "threshold_shift_V": 0.471, "largest_force_left_eV_per_angstrom": 0.1, "dopants": {"Ca": {"effective_coordination_number": 5.09, "oxygen_bond_angstrom": 2.359, "share_of_its_oxygens_on_Si": 0.57, "share_of_its_oxygens_on_Hf": 0.48}, "Zr": {"effective_coordination_number": 5.32, "oxygen_bond_angstrom": 2.079, "share_of_its_oxygens_on_Si": 0.59, "share_of_its_oxygens_on_Hf": 0.29}}, "Si_O_Si_bridges": 39, "oxygens_on_one_Si": 18, "O_O_bonds": 0}, "structure_from_the_learned_potentials": {"cell_angstrom": [10.5, 10.5, 29.0], "elements": "O O O O O O Si O O O O O Si Si O O Si O O Si O O Si Si O O O Si O Si Si O O O O O Si O O O Si O O Si Si Si O Si Si Si Si Si O O Si Si O O O O O Si O O Si O O O O O O O Hf O Hf Hf O Hf Hf Hf O Hf O O O O O O O Hf Hf O Hf Hf O O O O Hf O O O Hf O O O O Hf O O O O O Hf O O O Hf Hf Hf O Hf O O O Hf Hf O O O O O O O O O O Hf Hf O O O Hf O O Ca Zr O Ca Zr O Ca O O O Zr O O O O O Ca O Zr", "tags": "11011101000011110100001111110101011001101010001011111001111110011000000121112121222212212121211121221121211211122111211112222122112212222121112211111111111111111111", "positions_angstrom": [[9.844, 4.567, 10.378], [7.708, 8.024, 13.3], [5.738, 10.232, 6.314], [3.402, 5.627, 13.582], [3.018, 3.538, 11.981], [5.967, 10.101, 13.208], [6.43, 6.566, 7.542], [1.612, 5.585, 11.508], [1.25, 0.537, 7.427], [0.655, 1.933, 5.306], [3.642, 8.702, 6.752], [6.142, 5.999, 9.064], [5.216, 10.076, 14.703], [5.081, 6.775, 10.084], [10.083, 1.208, 9.052], [8.094, 10.204, 14.56], [0.728, 7.141, 7.943], [2.226, 1.906, 9.46], [9.621, 7.134, 5.396], [8.644, 1.46, 8.281], [10.139, 5.967, 7.7], [3.02, 0.403, 5.634], [3.059, 5.162, 12.018], [9.96, 0.71, 12.19], [6.566, 4.821, 13.8], [9.669, 2.185, 11.567], [9.81, 6.648, 11.98], [0.034, 4.084, 15.711], [0.461, 9.756, 5.201], [6.56, 4.802, 15.489], [0.999, 1.764, 8.463], [4.303, 5.682, 11.106], [2.16, 6.698, 7.29], [0.657, 6.999, 9.601], [5.474, 8.494, 15.186], [4.944, 6.432, 6.828], [1.363, 0.512, 5.81], [8.115, 2.614, 9.349], [8.579, 10.306, 12.036], [7.773, 0.113, 8.055], [3.488, 0.867, 9.575], [8.379, 9.39, 5.884], [7.617, 2.288, 13.759], [7.14, 9.61, 6.942], [4.124, 10.233, 6.691], [3.674, 7.267, 7.463], [6.069, 0.351, 15.893], [10.28, 2.947, 6.291], [0.186, 5.958, 10.807], [7.561, 9.643, 13.118], [2.347, 10.121, 11.825], [8.83, 3.297, 10.684], [1.245, 0.047, 16.186], [0.056, 8.493, 7.347], [9.87, 8.713, 5.895], [4.013, 2.271, 11.893], [3.026, 1.077, 12.474], [0.766, 10.489, 11.54], [3.696, 10.464, 14.874], [0.352, 8.281, 14.232], [7.555, 3.794, 11.591], [9.252, 5.818, 6.344], [8.962, 2.128, 6.829], [5.768, 7.777, 11.076], [6.784, 3.375, 12.948], [9.746, 4.379, 5.7], [3.961, 7.389, 9.058], [6.796, 8.162, 7.605], [7.65, 5.815, 6.749], [4.055, 0.388, 8.185], [0.745, 3.134, 7.607], [3.03, 10.045, 10.358], [5.144, 6.747, 22.269], [6.836, 4.698, 18.181], [5.104, 5.762, 18.287], [8.594, 5.774, 17.959], [5.144, 2.863, 23.742], [6.867, 8.382, 19.687], [3.394, 4.159, 23.372], [1.591, 0.692, 18.119], [1.644, 2.864, 23.744], [6.895, 9.41, 23.37], [10.394, 0.38, 21.984], [6.894, 2.91, 21.788], [10.355, 1.883, 18.23], [5.147, 8.116, 23.74], [5.144, 0.056, 23.794], [3.359, 4.638, 17.643], [3.392, 2.909, 21.787], [1.663, 5.997, 18.19], [3.394, 9.41, 23.37], [8.57, 9.502, 20.108], [6.892, 4.16, 23.372], [10.449, 3.177, 19.71], [3.47, 7.094, 18.199], [1.596, 4.406, 19.539], [3.394, 0.382, 21.98], [8.831, 0.188, 16.701], [8.642, 6.746, 22.27], [10.398, 8.16, 21.783], [2.913, 9.811, 18.59], [8.64, 1.886, 20.221], [10.394, 9.407, 23.371], [1.687, 1.774, 20.118], [3.395, 5.632, 21.983], [10.346, 7.006, 18.145], [5.151, 1.9, 20.049], [1.644, 6.746, 22.268], [9.488, 2.863, 15.714], [8.535, 6.947, 20.001], [5.245, 6.941, 20.068], [8.645, 8.115, 23.741], [8.644, 0.056, 23.799], [6.87, 3.174, 19.582], [4.975, 4.338, 19.703], [1.635, 3.597, 15.412], [10.395, 2.907, 21.79], [8.75, 0.5, 18.714], [10.2, 8.221, 19.736], [3.365, 3.098, 19.553], [2.076, 6.437, 16.114], [5.145, 1.496, 22.269], [3.395, 8.159, 21.785], [1.644, 5.305, 23.795], [5.144, 5.306, 23.796], [3.151, 4.987, 15.557], [1.644, 1.496, 22.272], [8.646, 2.865, 23.745], [8.941, 8.079, 15.872], [3.199, 1.941, 17.934], [8.64, 5.305, 23.798], [6.893, 5.632, 21.982], [1.62, 7.258, 20.04], [6.898, 8.16, 21.784], [1.644, 8.114, 23.739], [6.897, 0.384, 21.982], [1.645, 0.055, 23.797], [3.572, 8.373, 19.729], [10.393, 4.16, 23.374], [6.863, 7.265, 17.86], [5.201, 9.488, 19.889], [8.865, 4.339, 19.423], [8.646, 1.497, 22.273], [10.392, 5.632, 21.984], [5.296, 2.722, 12.759], [2.581, 8.404, 14.836], [9.46, 6.908, 13.918], [2.687, 8.903, 12.747], [2.047, 1.464, 14.567], [7.748, 1.811, 15.702], [7.24, 1.902, 18.071], [5.085, 0.564, 18.183], [6.356, 3.269, 15.895], [0.007, 4.747, 17.23], [0.117, 9.872, 18.741], [7.229, 8.908, 16.348], [7.908, 5.565, 15.959], [4.53, 1.76, 10.447], [10.242, 5.2, 14.572], [5.171, 5.58, 15.976], [10.444, 0.754, 13.775], [5.58, 7.06, 13.069], [7.057, 9.762, 18.162], [10.086, 9.841, 15.271]]}, "structure_after_r2SCAN": {"cell_angstrom": [10.5, 10.5, 29.0], "elements": "O O O O O O Si O O O O O Si Si O O Si O O Si O O Si Si O O O Si O Si Si O O O O O Si O O O Si O O Si Si Si O Si Si Si Si Si O O Si Si O O O O O Si O O Si O O O O O O O Hf O Hf Hf O Hf Hf Hf O Hf O O O O O O O Hf Hf O Hf Hf O O O O Hf O O O Hf O O O O Hf O O O O O Hf O O O Hf Hf Hf O Hf O O O Hf Hf O O O O O O O O O O Hf Hf O O O Hf O O Ca Zr O Ca Zr O Ca O O O Zr O O O O O Ca O Zr", "tags": "11011101000011110100001111110101011001101010001011111001111110011000000121112121222212212121211121221121211211122111211112222122112212222121112211111111111111111111", "positions_angstrom": [[9.903, 4.677, 10.341], [7.755, 8.229, 13.269], [5.738, 10.232, 6.314], [3.455, 5.74, 13.555], [3.063, 3.625, 12.015], [6.067, 10.341, 13.14], [6.43, 6.566, 7.542], [1.663, 5.667, 11.491], [1.25, 0.537, 7.427], [0.655, 1.933, 5.306], [3.642, 8.702, 6.752], [6.142, 5.999, 9.064], [5.309, 10.392, 14.635], [5.11, 6.817, 10.064], [10.085, 1.188, 9.044], [8.201, 10.418, 14.489], [0.728, 7.141, 7.943], [2.219, 1.899, 9.467], [9.621, 7.134, 5.396], [8.644, 1.46, 8.281], [10.139, 5.967, 7.7], [3.02, 0.403, 5.634], [3.105, 5.254, 12.016], [10.089, 0.859, 12.138], [6.615, 5.046, 13.689], [9.79, 2.315, 11.484], [9.883, 6.773, 11.98], [0.142, 4.383, 15.696], [0.461, 9.756, 5.201], [6.637, 5.097, 15.377], [0.999, 1.764, 8.463], [4.355, 5.752, 11.11], [2.16, 6.698, 7.29], [0.682, 7.064, 9.588], [5.534, 8.82, 15.159], [4.944, 6.432, 6.828], [1.363, 0.512, 5.81], [8.164, 2.664, 9.326], [8.707, 10.458, 11.981], [7.773, 0.113, 8.055], [3.53, 0.923, 9.567], [8.379, 9.39, 5.884], [7.716, 2.534, 13.689], [7.14, 9.61, 6.942], [4.124, 10.233, 6.691], [3.674, 7.267, 7.463], [6.201, 0.667, 15.794], [10.28, 2.947, 6.291], [0.232, 6.047, 10.804], [7.656, 9.845, 13.061], [2.502, 10.214, 11.871], [8.901, 3.401, 10.622], [1.358, 0.364, 16.101], [0.056, 8.493, 7.347], [9.87, 8.713, 5.895], [4.107, 2.402, 11.831], [3.17, 1.191, 12.443], [0.914, 10.575, 11.585], [3.812, 10.839, 14.858], [0.44, 8.562, 14.196], [7.638, 3.954, 11.503], [9.252, 5.818, 6.344], [8.962, 2.128, 6.829], [5.799, 7.873, 10.996], [6.857, 3.593, 12.863], [9.746, 4.379, 5.7], [3.961, 7.389, 9.058], [6.796, 8.162, 7.605], [7.65, 5.815, 6.749], [4.055, 0.388, 8.185], [0.745, 3.134, 7.607], [3.178, 10.105, 10.41], [5.23, 7.187, 22.167], [6.927, 5.064, 18.079], [5.209, 6.146, 18.21], [8.673, 6.154, 17.848], [5.229, 3.303, 23.641], [6.953, 8.778, 19.591], [3.479, 4.599, 23.271], [1.686, 1.087, 18.015], [1.73, 3.304, 23.643], [6.981, 9.85, 23.268], [10.48, 0.82, 21.882], [6.979, 3.35, 21.686], [10.446, 2.264, 18.133], [5.232, 8.556, 23.638], [5.229, 0.496, 23.693], [3.463, 4.988, 17.634], [3.478, 3.349, 21.686], [1.752, 6.38, 18.129], [3.48, 9.85, 23.268], [8.659, 9.905, 20.023], [6.977, 4.6, 23.271], [10.532, 3.583, 19.593], [3.573, 7.483, 18.086], [1.683, 4.816, 19.483], [3.48, 0.822, 21.879], [8.931, 0.52, 16.62], [8.728, 7.186, 22.169], [10.483, 8.6, 21.682], [2.991, 10.192, 18.482], [8.741, 2.295, 20.122], [10.48, 9.847, 23.27], [1.774, 2.191, 20.012], [3.481, 6.072, 21.882], [10.44, 7.371, 18.069], [5.24, 2.305, 19.946], [1.729, 7.186, 22.166], [9.583, 3.18, 15.659], [8.618, 7.358, 19.91], [5.33, 7.35, 19.975], [8.73, 8.555, 23.64], [8.729, 0.496, 23.698], [6.963, 3.561, 19.484], [5.082, 4.747, 19.642], [1.729, 3.867, 15.438], [10.48, 3.347, 21.689], [8.843, 0.884, 18.627], [10.286, 8.618, 19.638], [3.46, 3.516, 19.438], [2.168, 6.73, 16.059], [5.231, 1.936, 22.168], [3.481, 8.599, 21.684], [1.729, 5.745, 23.694], [5.229, 5.746, 23.695], [3.233, 5.264, 15.534], [1.729, 1.936, 22.17], [8.731, 3.305, 23.643], [9.043, 8.371, 15.878], [3.294, 2.326, 17.835], [8.726, 5.745, 23.697], [6.978, 6.072, 21.881], [1.716, 7.672, 19.944], [6.983, 8.6, 21.683], [1.729, 8.554, 23.637], [6.982, 0.824, 21.88], [1.73, 0.495, 23.696], [3.66, 8.768, 19.619], [10.478, 4.6, 23.272], [6.937, 7.615, 17.77], [5.284, 9.888, 19.773], [8.947, 4.753, 19.339], [8.732, 1.937, 22.172], [10.477, 6.072, 21.883], [5.401, 2.886, 12.656], [2.666, 8.792, 14.98], [9.551, 7.166, 13.895], [2.911, 9.036, 12.834], [2.116, 1.798, 14.443], [7.855, 2.124, 15.623], [7.333, 2.262, 17.991], [5.182, 0.953, 18.079], [6.465, 3.572, 15.824], [0.092, 5.068, 17.204], [0.217, 10.261, 18.658], [7.323, 9.236, 16.276], [7.979, 5.892, 15.826], [4.564, 1.908, 10.361], [10.386, 5.503, 14.563], [5.257, 5.874, 15.882], [10.522, 1.012, 13.726], [5.538, 7.354, 13.022], [7.158, 10.127, 18.068], [10.181, 10.12, 15.231]]}, "run_times": ["melt and quench of 2 cells with the learned potential PET-MAD, 64 runs (164 atoms): 1,963 to 5,732 s each on 4 vCPUs (AMD EPYC, Intel Xeon).", "r²SCAN relaxation, 127 runs (164 atoms): 104 to 916 s each on 16 vCPUs (AMD EPYC, Intel Xeon).", "HSE06 single point, 4 runs (164 atoms): 477 to 692 s each on 16 vCPUs (AMD EPYC, Intel Xeon)."]}